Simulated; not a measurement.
{"material": "amorphous SiO₂/largely crystalline HfO₂ with an oxide layer of 75% Ti and 25% V", "family": "dipole layers between amorphous silica and largely crystalline hafnia", "design": {"dopant": "V", "codopant": "Ti", "share": 75}, "added_cations_1e14_per_cm2": {"Ti": 5.44, "V": 1.81}, "method": "Learned potentials made this structure. NEP89 quenched the two films, and PET-MAD relaxed them, and then, with every mass set to 25 u, melted the middle of the stack at 5000 K, held it at 3200 K for 4.5 ps, cooled it to 1400 K in 9 ps and then to 100 K, and relaxed it. r²SCAN at 500 eV (PAW, Γ point, dipole correction) then relaxed it for up to 12 steps, towards 0.12 eV/Å. Atoms tagged 0 stayed where the potentials put them, and those tagged 2 moved as one body. The undoped stacks' and crystalline oxides' values were calculated beforehand in the DFT code, with the same PAW files. A threshold shift is the vacuum step of a blank, which is the same stack with a layer of HfO₂, less this stack's.", "check_against_measurements": "This method missed its check: for six elements, differences between mean shifts were 0.32 V off, where 0.25 was allowed and predicting no change gives 0.44. That supports a large change's direction, and not its size. The other quantities are unchecked. Measured with Ti alone, in other stacks: about +0.25 V for 1 nm of its oxide (Maeng et al., Applied Physics Letters 96, 082905, 2010). No measured shift was compared for V.", "limits": "There is no silicon channel, gate metal or fixed charge, and the layer was put at the interface by hand. The potentials have no explicit long-range electrostatics. PET-MAD's energies favour large dipoles more than r²SCAN's do, so it probably exaggerates differences between layers. The slab's free faces can set its gap. The melt's height is fixed by an assumed volume for each oxide, which the added thickness mostly repeats.", "note": "This is one small glass. Its step scatters from glass to glass by 0.6 to 1.2 V, depending on the layer, so only the mean of many is a prediction. A state's shares are as the DFT code divides it among the atoms, and another division would give other shares.", "zero_of_the_shifts": "The blank only adds HfO₂ to HfO₂, which should shift nothing, yet its vacuum step lies 0.26 ± 0.05 V from that of the stack with no layer, for an unknown cause. So the zero of these shifts is unsure by about that much, and those from the blank were mostly more negative than the measured ones. This layer's mean shift is negative from the blank and positive from the stack with no layer, so the calculation doesn't show which way it moves a threshold.", "threshold_shift_of_all_cells_V": {"mean": -0.18, "standard_error": 0.066, "cells": 126, "mean_from_the_stack_with_no_layer": 0.095}, "r2SCAN": {"vacuum_step_hafnia_less_silica_eV": -0.268, "slab_gap_eV": 1.455, "highest_filled_state_shares": {"O": 0.96, "Si": 0.0, "Hf": 0.04, "V": 0.0, "Ti": 0.0}, "lowest_empty_state_shares": {"O": 0.27, "Si": 0.01, "Hf": 0.01, "V": 0.69, "Ti": 0.03}, "threshold_shift_V": -0.7, "largest_force_left_eV_per_angstrom": 0.101, "dopants": {"Ti": {"effective_coordination_number": 3.97, "oxygen_bond_angstrom": 1.846, "share_of_its_oxygens_on_Si": 0.21, "share_of_its_oxygens_on_Hf": 0.71}, "V": {"effective_coordination_number": 3.93, "oxygen_bond_angstrom": 1.711, "share_of_its_oxygens_on_Si": 0.5, "share_of_its_oxygens_on_Hf": 0.25}}, "Si_O_Si_bridges": 41, "oxygens_on_one_Si": 14, "O_O_bonds": 0}, "structure_from_the_learned_potentials": {"cell_angstrom": [10.5, 10.5, 29.0], "elements": "O O O Si O O Si O O Si Si Si O O Si Si O Si O Si O Si Si Si O O Si O Si O O O Si Si O O Si O O Si O O Si O O O O O O O O O O Si O Si Si O O Si O O O O O O O O Si O O O O Hf Hf O O O O O O O O Hf Hf O O Hf O O O Hf O O O O Hf Hf O O O O Hf O Hf O O O Hf O Hf Hf O O O O O Hf Hf Hf O O O Hf Hf O O Hf O Hf O O O Hf O Hf O O O O Hf O Hf O O O O V Ti V O O O O O O Ti O O O Ti Ti O Ti Ti O O O O", "tags": "0110111100111100010000100000110111010111101111010000110011100111100010102121122122212112121111111122221112222122121112211221221112222211211222111111111111111111111111111", "positions_angstrom": [[9.99, 1.163, 5.244], [7.019, 3.556, 12.282], [1.73, 1.358, 11.722], [6.334, 0.602, 7.034], [10.266, 8.25, 9.206], [3.866, 5.688, 12.913], [8.367, 4.114, 12.935], [0.562, 9.479, 11.422], [8.33, 4.993, 7.737], [7.31, 4.896, 9.001], [10.311, 1.809, 9.12], [5.632, 7.604, 9.702], [8.7, 9.875, 10.414], [0.16, 2.981, 10.18], [10.016, 8.405, 7.625], [2.273, 7.023, 6.854], [2.165, 5.665, 5.956], [8.454, 9.296, 14.422], [5.89, 4.426, 8.32], [10.462, 2.546, 6.033], [2.137, 4.033, 8.025], [7.879, 7.685, 5.811], [2.514, 5.188, 12.214], [8.198, 4.75, 6.12], [9.816, 9.944, 7.124], [5.176, 10.099, 6.482], [4.969, 8.501, 6.704], [7.59, 0.715, 6.016], [6.42, 8.703, 12.291], [6.607, 6.301, 9.554], [8.616, 7.689, 7.248], [4.246, 2.343, 11.987], [9.911, 4.384, 10.384], [9.801, 8.736, 10.68], [2.608, 6.528, 8.379], [5.74, 4.69, 14.684], [9.007, 10.452, 5.799], [2.127, 3.686, 12.852], [2.702, 4.968, 10.584], [7.729, 0.47, 9.772], [9.687, 4.628, 12.003], [3.49, 7.952, 6.26], [3.831, 9.004, 11.518], [8.314, 4.283, 10.065], [8.732, 1.629, 9.297], [6.72, 1.092, 10.867], [8.546, 9.016, 5.047], [9.04, 2.817, 13.703], [6.987, 0.029, 8.399], [0.841, 7.789, 6.903], [8.214, 6.169, 5.277], [1.482, 3.083, 5.673], [4.283, 7.666, 10.707], [2.762, 2.224, 12.597], [6.249, 7.796, 5.966], [5.566, 3.624, 6.921], [1.968, 5.228, 9.159], [2.942, 8.927, 12.919], [0.828, 0.59, 9.405], [2.477, 4.132, 6.441], [10.492, 2.224, 7.616], [0.304, 5.736, 15.095], [6.637, 8.464, 10.684], [2.993, 9.932, 10.495], [1.873, 9.54, 15.285], [5.664, 2.043, 7.234], [4.088, 3.887, 6.293], [4.992, 8.235, 8.293], [1.532, 0.086, 10.761], [6.736, 4.058, 5.873], [0.359, 5.421, 9.574], [9.41, 3.754, 5.69], [3.557, 0.367, 21.939], [6.491, 0.359, 19.711], [2.145, 5.624, 22.424], [5.135, 9.76, 12.186], [3.411, 6.652, 19.093], [8.766, 2.126, 23.904], [8.768, 9.121, 23.905], [6.318, 7.375, 19.028], [1.03, 0.375, 22.139], [6.281, 3.876, 22.139], [0.708, 9.125, 23.951], [1.399, 3.801, 19.508], [10.061, 0.374, 23.531], [7.261, 9.516, 15.512], [2.056, 2.032, 20.264], [2.146, 9.124, 22.424], [9.385, 7.539, 11.661], [8.766, 5.626, 23.906], [4.519, 8.431, 17.688], [9.939, 6.561, 16.909], [8.663, 5.136, 16.79], [6.798, 3.609, 18.218], [10.07, 6.351, 18.884], [4.996, 5.027, 17.44], [6.592, 8.348, 17.182], [6.715, 4.909, 16.388], [8.809, 7.369, 21.946], [3.516, 9.122, 23.897], [8.809, 0.37, 21.948], [0.707, 2.125, 23.952], [3.174, 0.393, 19.797], [4.867, 9.64, 20.009], [9.985, 6.524, 13.27], [6.282, 0.377, 22.138], [3.556, 3.871, 21.941], [1.028, 3.874, 22.136], [4.809, 7.374, 23.526], [2.657, 10.375, 17.888], [7.397, 9.125, 22.432], [2.144, 2.125, 22.423], [6.395, 6.831, 15.962], [5.955, 2.124, 23.952], [1.585, 5.564, 20.375], [3.11, 3.756, 18.392], [10.036, 3.344, 19.124], [4.809, 0.373, 23.524], [10.061, 3.874, 23.53], [8.24, 3.788, 19.675], [1.646, 7.655, 17.49], [1.031, 7.374, 22.138], [6.282, 7.376, 22.14], [3.148, 5.715, 17.18], [4.809, 3.874, 23.525], [5.956, 5.624, 23.953], [5.006, 2.273, 16.62], [6.091, 0.827, 15.833], [2.76, 4.316, 15.622], [7.396, 2.125, 22.43], [3.514, 2.122, 23.894], [3.516, 5.626, 23.896], [0.709, 5.623, 23.95], [10.061, 7.373, 23.53], [9.39, 7.994, 14.658], [8.553, 7.529, 19.764], [3.558, 7.37, 21.939], [7.532, 9.264, 20.299], [4.802, 1.665, 19.365], [8.806, 3.873, 21.948], [7.396, 5.625, 22.432], [5.956, 9.126, 23.952], [1.241, 7.451, 19.627], [2.869, 1.254, 13.949], [5.923, 7.48, 13.217], [0.197, 2.436, 15.793], [1.083, 4.957, 17.43], [3.07, 10.053, 14.282], [1.068, 4.186, 15.745], [9.29, 1.807, 15.07], [6.202, 1.316, 13.909], [8.519, 7.926, 17.616], [8.326, 5.426, 13.833], [4.383, 9.943, 15.412], [1.305, 6.19, 12.538], [7.732, 9.372, 12.969], [2.929, 8.953, 16.906], [7.918, 1.919, 16.034], [6.509, 10.455, 17.738], [2.351, 9.068, 20.275], [6.02, 2.006, 12.267], [4.673, 7.802, 19.634], [3.687, 6.876, 15.593], [4.936, 6.271, 14.276], [4.888, 3.152, 18.169], [7.789, 5.629, 20.303], [10.212, 8.59, 19.962], [7.449, 2.049, 20.306], [9.425, 0.142, 14.57]]}, "structure_after_r2SCAN": {"cell_angstrom": [10.5, 10.5, 29.0], "elements": "O O O Si O O Si O O Si Si Si O O Si Si O Si O Si O Si Si Si O O Si O Si O O O Si Si O O Si O O Si O O Si O O O O O O O O O O Si O Si Si O O Si O O O O O O O O Si O O O O Hf Hf O O O O O O O O Hf Hf O O Hf O O O Hf O O O O Hf Hf O O O O Hf O Hf O O O Hf O Hf Hf O O O O O Hf Hf Hf O O O Hf Hf O O Hf O Hf O O O Hf O Hf O O O O Hf O Hf O O O O V Ti V O O O O O O Ti O O O Ti Ti O Ti Ti O O O O", "tags": "0110111100111100010000100000110111010111101111010000110011100111100010102121122122212112121111111122221112222122121112211221221112222211211222111111111111111111111111111", "positions_angstrom": [[9.99, 1.163, 5.244], [7.091, 3.543, 12.243], [1.781, 1.34, 11.69], [6.334, 0.602, 7.034], [10.292, 8.216, 9.194], [3.964, 5.635, 12.855], [8.456, 4.027, 12.916], [0.606, 9.462, 11.39], [8.33, 4.993, 7.737], [7.31, 4.896, 9.001], [10.342, 1.786, 9.117], [5.645, 7.602, 9.691], [8.739, 9.828, 10.383], [0.186, 2.97, 10.162], [10.016, 8.405, 7.625], [2.273, 7.023, 6.854], [2.165, 5.665, 5.956], [8.546, 9.242, 14.351], [5.89, 4.426, 8.32], [10.462, 2.546, 6.033], [2.137, 4.033, 8.025], [7.879, 7.685, 5.811], [2.594, 5.148, 12.188], [8.198, 4.75, 6.12], [9.816, 9.944, 7.124], [5.176, 10.099, 6.482], [4.969, 8.501, 6.704], [7.59, 0.715, 6.016], [6.483, 8.686, 12.255], [6.618, 6.3, 9.548], [8.616, 7.689, 7.248], [4.303, 2.314, 11.948], [9.933, 4.372, 10.352], [9.845, 8.699, 10.676], [2.608, 6.528, 8.379], [5.858, 4.623, 14.622], [9.007, 10.452, 5.799], [2.193, 3.654, 12.824], [2.748, 4.935, 10.552], [7.762, 0.429, 9.767], [9.735, 4.607, 11.97], [3.49, 7.952, 6.26], [3.871, 8.982, 11.504], [8.334, 4.279, 10.045], [8.766, 1.594, 9.306], [6.763, 1.035, 10.873], [8.546, 9.016, 5.047], [9.138, 2.668, 13.561], [6.987, 0.029, 8.399], [0.841, 7.789, 6.903], [8.214, 6.169, 5.277], [1.482, 3.083, 5.673], [4.312, 7.637, 10.7], [2.824, 2.191, 12.568], [6.249, 7.796, 5.966], [5.566, 3.624, 6.921], [1.985, 5.223, 9.157], [2.964, 8.902, 12.886], [0.878, 0.58, 9.379], [2.477, 4.132, 6.441], [10.492, 2.224, 7.616], [0.45, 5.722, 15.068], [6.653, 8.489, 10.632], [3.045, 9.912, 10.469], [1.978, 9.504, 15.258], [5.664, 2.043, 7.234], [4.088, 3.887, 6.293], [4.992, 8.235, 8.293], [1.582, 0.065, 10.735], [6.736, 4.058, 5.873], [0.381, 5.417, 9.561], [9.41, 3.754, 5.69], [3.744, 0.337, 21.852], [6.668, 0.334, 19.636], [2.331, 5.594, 22.336], [5.172, 9.713, 12.202], [3.58, 6.611, 19.016], [8.952, 2.095, 23.816], [8.954, 9.091, 23.817], [6.434, 7.309, 18.955], [1.216, 0.344, 22.051], [6.467, 3.846, 22.052], [0.894, 9.095, 23.863], [1.581, 3.766, 19.465], [10.248, 0.344, 23.444], [7.363, 9.457, 15.443], [2.244, 1.997, 20.184], [2.332, 9.094, 22.337], [9.452, 7.494, 11.657], [8.953, 5.596, 23.819], [4.653, 8.4, 17.611], [10.083, 6.544, 16.876], [8.828, 5.099, 16.776], [6.962, 3.583, 18.134], [10.243, 6.327, 18.833], [5.166, 4.986, 17.347], [6.724, 8.288, 17.125], [6.891, 4.862, 16.301], [8.995, 7.338, 21.859], [3.702, 9.092, 23.81], [8.996, 0.339, 21.86], [0.894, 2.095, 23.864], [3.359, 0.369, 19.727], [5.044, 9.61, 19.926], [10.07, 6.445, 13.258], [6.468, 0.346, 22.051], [3.742, 3.841, 21.853], [1.214, 3.844, 22.048], [4.995, 7.344, 23.438], [2.824, 10.403, 17.808], [7.584, 9.095, 22.344], [2.33, 2.095, 22.336], [6.552, 6.775, 15.887], [6.142, 2.094, 23.865], [1.774, 5.536, 20.294], [3.293, 3.749, 18.335], [10.222, 3.324, 19.082], [4.995, 0.343, 23.437], [10.248, 3.843, 23.442], [8.415, 3.764, 19.591], [1.796, 7.644, 17.428], [1.217, 7.343, 22.05], [6.469, 7.346, 22.053], [3.323, 5.673, 17.115], [4.995, 3.844, 23.437], [6.142, 5.594, 23.865], [5.151, 2.234, 16.55], [6.209, 0.78, 15.787], [2.876, 4.255, 15.577], [7.582, 2.095, 22.343], [3.7, 2.092, 23.807], [3.702, 5.595, 23.808], [0.895, 5.593, 23.863], [10.248, 7.343, 23.442], [9.461, 7.93, 14.589], [8.731, 7.507, 19.704], [3.744, 7.34, 21.852], [7.692, 9.227, 20.201], [4.983, 1.637, 19.294], [8.993, 3.842, 21.86], [7.583, 5.595, 22.345], [6.142, 9.096, 23.864], [1.41, 7.425, 19.567], [2.933, 1.219, 13.915], [6.057, 7.419, 13.145], [0.3, 2.401, 15.695], [1.247, 4.935, 17.395], [3.163, 10.023, 14.246], [1.182, 4.152, 15.735], [9.419, 1.726, 14.976], [6.295, 1.275, 13.853], [8.652, 7.89, 17.562], [8.465, 5.275, 13.909], [4.502, 9.916, 15.341], [1.385, 6.154, 12.504], [7.81, 9.355, 12.907], [3.068, 8.954, 16.869], [8.052, 1.863, 15.941], [6.646, 10.402, 17.662], [2.542, 9.035, 20.182], [6.079, 1.997, 12.248], [4.819, 7.761, 19.602], [3.843, 6.808, 15.506], [5.068, 6.202, 14.213], [5.058, 3.124, 18.103], [7.961, 5.6, 20.217], [10.385, 8.566, 19.899], [7.629, 2.021, 20.215], [9.558, 0.058, 14.508]]}, "run_times": ["melt and quench of 2 cells with the learned potential PET-MAD, 64 runs (169 atoms): 1,965 to 6,290 s each on 4 vCPUs (AMD EPYC, Intel Xeon).", "r²SCAN relaxation, 128 runs (169 atoms): 113 to 1,026 s each on 16 vCPUs (AMD EPYC, Intel Xeon).", "HSE06 single point, 4 runs (169 atoms): 698 to 1,092 s each on 16 vCPUs (AMD EPYC, Intel Xeon)."]}